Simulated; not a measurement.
{"formula": "TlBS2", "space_group": "R-3c", "property": "electric field gradients and quadrupole couplings", "method": {"name": "r²SCAN+rVV10", "program": "dft", "known_error": "In our tests on 74 crystals, 83 quadrupole couplings of various elements lay typically 10% from the measured ones, and within 25% four times in five, though small ones can be far off."}, "notes": ["The gradients are for atoms at rest. Vzz is the tensor's principal value of largest size. A coupling is the size of eQVzz/h, for the isotope's tabulated quadrupole moment Q (Stone, IAEA, INDC(NDS)-0833, 2021). A site's number counts its element's sites in the structure's order.", "Spin–orbit coupling is left out, which can move the gradients at and beside Tl. In our tests it moved some heavy elements' by next to nothing, and Bi's in Bi₂Se₃ by over half.", "We haven't compared a gradient at Tl with measurement, so the known error doesn't cover it.", "The remaining notes are on the crystal's structure and ground state.", "The gap in r²SCAN+rVV10 is typically 20 to 30% too narrow, by our tests.", "With spin–orbit coupling a gap in r²SCAN+rVV10 is usually too narrow, so it needn't be nearer the real one than the gap without."], "caution": "Some of these results are doubtful; see the notes after them.", "values": {"sites": {"Tl": {"Vzz_1e21_V_per_m2": 4.11, "asymmetry": 0.01}, "B": {"Vzz_1e21_V_per_m2": 2.33, "asymmetry": 0.34, "Vzz_axis": "along c", "isotope": "11B", "quadrupole_coupling_size_MHz": 2.29, "highest_NQR_line_MHz": 1.17}, "S1": {"Vzz_1e21_V_per_m2": 6.46, "asymmetry": 0.91, "isotope": "33S", "quadrupole_coupling_size_MHz": 10.8, "highest_NQR_line_MHz": 6.12}, "S2": {"Vzz_1e21_V_per_m2": 9.33, "asymmetry": 0.36, "isotope": "33S", "quadrupole_coupling_size_MHz": 15.7, "highest_NQR_line_MHz": 8.0}}}, "structure": {"cell": {"a": 15.956, "c": 7.827}, "sites": [["Tl", "18e", 0.4617, 0, 0.25], ["B", "18e", 0.1113, 0, 0.25], ["S", "18e", 0.2229, 0, 0.25], ["S", "18e", 0.883, 0, 0.25]], "relaxed_in": "r²SCAN+rVV10", "starting_structure": "a calculated one from the Open Quantum Materials Database"}, "ground_state": {"method": "r²SCAN+rVV10", "program": "dft", "energy_above_hull_meV_per_atom": 25, "magnetic_order": "none"}, "notes_on_the_results": {"notes": ["By Löwdin's projections, B's p orbital along the axis of Vzz holds 0.62 electrons, and the two across it 0.84 each on average. These counts move charge from anions to cations, so they compare only between sites with like neighbours, and to about 0.03 electron. In our tests such counts followed large changes of a gradient, but not always those of about 10%.", "Where the asymmetry is near 1, Vzz's sign and axis say little.", "The remaining notes are on the crystal's structure and ground state.", "The crystal lies 25 meV per atom above another structure of this formula, a measured one (COD 4027829) in space group R-3m."]}, "run_times": {"this_property": ["r²SCAN+rVV10 single point with electric field gradients (24 atoms, 80 k-points): 12 s on 16 vCPUs (Intel Xeon).", "r²SCAN+rVV10 single point (24 atoms, 80 k-points): 13 s on 16 vCPUs (Intel Xeon).", "Together these used 6.7 vCPU-minutes."]}}